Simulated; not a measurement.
{"formula": "MnCu3", "space_group": "Pm-3m", "property": "dilute substitutional solute", "of": {"solute": "Al"}, "method": {"name": "r²SCAN supercell, relaxed in a fixed cell and corrected for its strain", "program": "dft", "known_error": "In pure non-magnetic metals, plain r²SCAN missed 22 measured heats of solution by 0.13 eV on average and up to 0.5, 32 changes of volume by 0.6 Å³ and up to 3.8, with transition metals' the worst, and 18 bindings with a vacancy by 0.07 eV and up to 0.2, and all three heats at saturation were 0.3 to 0.7 eV too high; no compound was checked; no magnet was checked in this functional."}, "notes": ["One atom of Al took the place of one of Mn or Cu in an antiferromagnetic supercell of 64 atoms that repeats every 10.3 Å, and the atoms were relaxed in the fixed cell. Each of three unlike sites was calculated.", "No site between the atoms was calculated. Each relaxation kept its starting symmetry, so a lower form with less would have been missed. Zero-point motion and the entropy of vibrations are left out.", "The remaining notes are on the crystal's structure and ground state.", "r²SCAN can give a metal moments that are too large, or that the real one lacks, and can choose the wrong order."], "caution": "The crystal's structure or ground state is in some doubt; see the notes after the results.", "values": {"replaces": "Mn", "heat_of_solution_from_its_element_eV": -1.01, "chemical_potential_of_the_replaced_atom_for_that_heat_from_its_element_eV": -0.18, "heat_of_solution_at_saturation_eV": -0.18, "change_of_volume_Å3_per_solute_atom": -1.5}, "structure": {"cell": {"a": 3.673}, "sites": [["Mn", "1a", 0, 0, 0], ["Cu", "3c", 0, 0.5, 0.5]], "relaxed_in": "r²SCAN", "starting_structure": "an ordered model of a disordered alloy, made by putting other elements into a structure from the Materials Project or the Crystallography Open Database and relaxing it with the learned potential PET-OMat"}, "ground_state": {"method": "r²SCAN", "program": "dft", "energy_above_hull_meV_per_atom": 51, "magnetic_order": "antiferromagnetic"}, "notes_on_the_results": {"notes": ["Its heat of solution on Mn is −1.01 eV, counted from fcc Al (space group Fm-3m), so dissolving it gives off heat. That is for the growth of the host that favours the solute most, with a chemical potential, counted from the element at 0 K, of −0.18 eV for Mn, in equilibrium with solid MnCu₄ (structure by analogy). It would be −0.69 eV on Cu and −0.68 eV on Cu, in the growth that favours each. At saturation the heat on Mn is −0.18 eV, with chemical potentials, counted from the elements at 0 K, of −0.83 eV for Al and −0.18 eV for Mn, in equilibrium with solid MnCu₄ (structure by analogy) and solid Mn₂Cu₃Al from the Materials Project. That heat depends on how stable solid MnCu₄ really is, for which only a predicted structure was used. With little or no cost even then, it may dissolve far beyond the dilute limit, or form a compound that isn't listed. The host lies 51 meV per atom above its competing phases, which set the chemical potentials. Its own atoms' are on average that much higher, and one element's may be several times that, which would shift the heats.", "Relaxing moves the nearest atoms: 12 Cu by 0.01 Å inwards on average. By the cell's stress and the host's bulk modulus, each atom of Al would shrink the crystal by 1.5 Å³, or 12% of a mean atom's volume. The Al itself has next to no moment. The cell has a net moment of 4.20 μB.", "The remaining notes are on the crystal's structure and ground state.", "Another structure of this formula, one from the Materials Project in space group P6_3/mmc, lies 16 meV per atom below the crystal.", "In its magnetic order, a distortion strains the crystal by up to 1.4%, which is averaged out in the structure that is given."]}, "run_times": {"this_property": ["Choice of a supercell: 2 s on 16 vCPUs (AMD EPYC).", "r²SCAN single point, 6 runs (spin-polarised): from 12 s (8 atoms, 1,600 k-points) to 7.4 min (64 atoms, 200 k-points) on 16 vCPUs (AMD EPYC), summing to 15 min.", "r²SCAN relaxation in a fixed cell, 6 runs (64 atoms, 3×3×3 k-mesh, spin-polarised, 4 steps): 55 s to 2.8 min each on 16 vCPUs (AMD EPYC), summing to 9.6 min.", "Together these used 6.5 vCPU-hours.", "Its runs, timed or not, include those on the perfect crystal, but not any shared ones behind its elements' energies and its competing phases."]}}